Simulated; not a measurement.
{"formula": "ZnHf3N2", "space_group": "P6_3/mmc", "property": "relaxed structure and formation energy", "method": {"name": "r²SCAN", "program": "dft", "known_error": "On compounds other than oxides and halides in our tests, it missed measured formation enthalpies by 0.06 eV per atom and volumes by 1.6% on average. Its competing phases and elements may have used one too. Put on one zero, their energies agreed within 0.13 meV per atom in nine of ten, but about one magnetic run in fifty ended in another state."}, "notes": ["A learned potential took the relaxation's first steps, and DFT finished it. No distortion of lower symmetry was looked for, except any that an order of spins or orbitals brings, so the crystal may be unstable against one.", "The values with spin–orbit coupling rest on a further run, with no atom moved. All the others leave it out.", "The hull is built from a list of measured and predicted phases of these elements, in the same method. Most of those were relaxed by a learned potential and then loosely by DFT, which in a few left the potential's cell as it was.", "In our tests the cohesive energies of 22 transition metals missed by 0.4 eV per atom on average, and a compound carries its elements' errors in proportion.", "The states at the Fermi level are averaged over about 0.1 eV.", "A label such as Hf1 counts that element's sites, in the structure's order.", "The formation energy is relative to hcp Zn, hcp Hf and N₂ molecules.", "Our list of phases has no other structure of this formula, so none was compared."], "values": {"formation_energy_eV_per_atom": -1.291, "energy_above_hull_meV_per_atom": 104, "cohesive_energy_eV_per_atom": 6.31, "band_gap_eV": 0.0, "states_at_fermi_level_per_eV_per_atom": 0.53, "unenhanced_sommerfeld_coefficient_mJ_per_K2_per_mol_of_atoms": 1.26, "density_g_per_cm3": 12.29, "volume_Å3_per_atom": 14.16, "magnetic_order": "none", "formation_energy_with_spin_orbit_eV_per_atom": -1.29, "band_gap_with_spin_orbit_eV": 0.0, "states_at_fermi_level_with_spin_orbit_per_eV_per_atom": 0.53, "dimensions_of_bonding": 3, "is_polar": false, "nearest_neighbours_Å": {"Hf–N": 2.24, "Zn–Hf": 2.87}, "neighbours": {"Zn": "6 Hf at 2.87 Å and 6 Zn at 3.21 Å [anticuboctahedron]", "Hf1": "6 N at 2.27 Å and 12 Hf (6 at 3.17 and 6 at 3.21 Å) [HfN₆ octahedron]", "Hf2": "3 N at 2.24 Å, 3 Zn at 2.87 Å and 9 Hf (3 at 3.17 and 6 at 3.21 Å)", "N": "6 Hf (3 at 2.24 and 3 at 2.27 Å) [NHf₆ octahedron]"}, "lowest_mixture_of_other_formulas": [{"formula": "Hf3Zn3N", "space_group": "Fd-3m", "share_of_atoms": 0.389, "formation_energy_eV_per_atom": -0.796, "structure_is_from": "the Materials Project"}, {"formula": "HfN", "space_group": "P6_3/mmc", "share_of_atoms": 0.333, "formation_energy_eV_per_atom": -1.918, "structure_is_from": "OQMD"}, {"formula": "Hf3N2", "space_group": "R-3m", "share_of_atoms": 0.278, "formation_energy_eV_per_atom": -1.608, "structure_is_from": "the Materials Project"}], "energy_above_that_mixture_meV_per_atom": 104}, "structure": {"cell": {"a": 3.212, "c": 19.018}, "sites": [["Zn", "2b", 0, 0, 0.25], ["Hf", "2a", 0, 0, 0], ["Hf", "4f", "1/3", "2/3", 0.135], ["N", "4f", "1/3", "2/3", 0.5686]], "relaxed_in": "r²SCAN", "before_relaxation": {"source": "a calculated one from the Open Quantum Materials Database", "space_group": "P6_3/mmc", "cell": {"a": 3.217, "c": 19.035}, "sites": [["Zn", "2b", 0, 0, 0.25], ["Hf", "2a", 0, 0, 0], ["Hf", "4f", "1/3", "2/3", 0.1344], ["N", "4f", "1/3", "2/3", 0.5692]]}}, "notes_on_the_results": {"notes": ["Through its 6 N, Hf1 shares edges with 12 Hf, and corners with 6 Hf (Hf–N–Hf 179°). Through its 3 N, Hf2 shares edges with 3 Hf, and corners with 9 Hf (Hf–N–Hf 91 to 179°). That count leaves out Zn.", "The HfN in the mixture lies 39 meV per atom below a measured form, which is in space group Fm-3m (COD 1539063).", "No lower state came from starting with parallel or opposed spins."]}, "run_times": {"relaxation_and_ground_state": ["The learned potential PET-MAD, first guess at the structure, which DFT may not use (12 atoms): 10 s on 4 vCPUs (Intel Xeon).", "r²SCAN single point, 10 runs (12 atoms): from 6 s (288 k-points, light settings) to 41 s (242 k-points, spin-polarised, light settings) on 4 vCPUs, summing to 3.4 min.", "r²SCAN single point, 2 runs (24 atoms, 144 k-points, spin-polarised, light settings): 4 s each on one H100 GPU.", "r²SCAN relaxation, 2 runs (12 atoms): 50 s (675 k-points, 7 steps) and 56 s (288 k-points, 5 steps) on 4 vCPUs.", "r²SCAN single point with band energies (12 atoms, 288 k-points, bands at 138 k-points): 19 s on 4 vCPUs (Intel Xeon 6975P-C).", "r²SCAN single point with density of states (12 atoms, 162 k-points, 1,296-point k-mesh for the density of states): 15 s on 4 vCPUs (AMD EPYC 9R45).", "r²SCAN+SOC single point with density of states (12 atoms, 162 k-points, 1,296-point k-mesh for the density of states): 60 s on 4 vCPUs (Intel Xeon 6975P-C).", "Together these used 28 vCPU-minutes and 7 s of an H100."]}}